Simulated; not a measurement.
{"formula": "Sr8InBi5", "space_group": "I-4", "property": "band gap", "method": {"name": "HSE06, without phonons or spin–orbit coupling", "program": "dft", "known_error": "In our tests HSE06 and r²SCAN disagreed on which magnets are half-metals, as on Co₂MnSi and Co₂FeSi, and we have no test of one spin's gap against measurement."}, "notes": ["The run keeps the crystal's symmetry, so it could miss a gap that needs orbitals or charges to order.", "HSE06 exaggerates a metal's splitting of the spins, and can make a half-metal of one that really has no such gap, or no moments.", "The remaining notes are on the crystal's structure and ground state.", "r²SCAN+rVV10 can give a metal moments that are too large, or that the real one lacks, and can choose the wrong order."], "values": {"band_gap_eV": 0.0, "gap_of_one_spin_eV": 0.72, "sizes_of_the_largest_moments_within_atomic_spheres_μB": {"In": 0.6}}, "structure": {"cell": {"a": 10.161, "c": 10.093}, "sites": [["Sr", "8g", 0.0749, 0.1838, 0.3131], ["Sr", "8g", 0.0739, 0.3327, 0.9499], ["In", "2a", 0, 0, 0], ["Bi", "2c", 0, 0.5, 0.25], ["Bi", "8g", 0.131, 0.2505, 0.6324]], "relaxed_in": "r²SCAN+rVV10", "starting_structure": "a calculated one from the Alexandria database"}, "ground_state": {"method": "r²SCAN+rVV10", "program": "dft", "energy_above_hull_meV_per_atom": 70, "band_gap_eV": 0.0, "band_gap_with_spin_orbit_eV": 0.0, "magnetic_order": "ferromagnetic"}, "notes_on_the_results": {"notes": ["It is a half-metal in HSE06: the minority spin has a gap of 0.72 eV, with the Fermi level about 0.3 eV above the gap's lower edge.", "In r²SCAN+rVV10 it is a half-metal too."]}, "run_times": {"this_property": ["HSE06 single point with band energies (14 atoms, 3×3×3 k-mesh, bands at 10 k-points, spin-polarised): 4.7 min on 16 vCPUs (Intel Xeon)."]}}